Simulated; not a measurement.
{"material": "amorphous Hf₀.₉Si₀.₁O₂ on monolayer MoSe₂", "family": "amorphous insulators on monolayer channels", "design": {"channel": "MoSe2", "host": "Hf", "guest": "Si", "share": 0.1, "nitrogen": 0}, "what": "band alignment of amorphous Hf₀.₉Si₀.₁O₂ and monolayer MoSe₂, as the mean of 16 stacks", "method": "A stack is periodic, with one perfect trigonal prismatic sheet of 12 formula units between the two faces of a film of the insulator. The film was melted and quenched alone by the learned potential PET-MAD, with every mass set to 25 u, and four hydrogens on each face, which extra anions balance (two H₂O in an oxide). Restraints kept it within 21 Å, the anions apart, and each hydrogen on an anion near its face. That potential, with D3's dispersion, laid the sheet on the film and set the stack's height. Then r²SCAN+rVV10 relaxed its atoms for up to about eight steps at Γ, and r²SCAN at one other k-point lined up the sheet and the film's middle by the potentials at their atoms. The insulator's edges are medians over 6 cells of the glass alone, which PET-MAD quenched and r²SCAN relaxed. They are from PBE0 with 1/ε∞ of exact exchange, in one snapshot of PET-MAD's zero-point and 300 K vibrations. The sheet is cut from the 2H crystal, as r²SCAN+rVV10 relaxes that. Its edges are the free sheet's in HSE06, each moved as spin–orbit coupling moves r²SCAN's. The code is our DFT code, but for the crystal, the spin–orbit shifts and the glass's ε∞, which are VASP's. The optical permittivity is from r²SCAN in VASP.", "check_against_measurements": {"summary": "This method failed its check, against 20 barriers for holes by photoemission on MoS₂ and WS₂ of one or more layers. A change of insulator was 1.31 eV off (root mean square), where 0.5 was allowed and predicting no change gives 1.28. The values were 1.0 eV off, and the worst, one each of TiO₂ and ZnO, 2.5 eV. Three changes of channel on silica were 0.95 eV off, against 0.57. Six conduction edges by internal photoemission were from 0.4 eV too low to 1.4 eV too high. These figures are from before hydrogen was tethered to the anions in the melt. The channel's gap, which the barrier for electrons subtracts, is unchecked, as are the density, the permittivity and the bonds.", "properties": {}}, "caveats": ["The barriers rest on the dipoles of the film's faces, which the potential and the assumed amount of hydrogen set, and the standard errors leave that out. The potential feels no long-range field, and nothing keeps a film unpolarised. So a stack's barriers are for the film's middle, between faces whose own can differ by 2 eV. An insulator that is grown on a sheet may meet it quite differently, and its screening of the sheet's gap isn't included.", "A stack has a gap if r²SCAN gives it over 0.3 eV at its one k-point. The others are averaged in, and the mean is unsound if they are the majority.", "By our own rule, a cell is partly crystallised if its cations' strongest Bragg peak is over half a perfect crystal's. Glassy ones have 0.15 to 0.4 of it, and some lie between.", "The hybrid's gaps of these glasses can miss those of real films by about 2 eV either way. Silica's is 9.9 eV against a measured 8.9 (Afanas'ev and Stesmans, 2000).", "The quick quench leaves defects in some films, such as molecules of water, or silicon with under four anions."], "percent_of_stacks_with_a_gap": 100.0, "channel_gap_ev": 1.799, "values": {"electron_barrier_ev": 2.058, "hole_barrier_ev": 2.623, "insulator_gap_ev": 6.48, "density_g_cm3": 8.129, "optical_permittivity": 3.819}, "standard_errors_of_sampling": {"electron_barrier_ev": 0.133, "hole_barrier_ev": 0.106, "insulator_gap_ev": 0.126, "density_g_cm3": 0.129, "optical_permittivity": 0.066}, "standard_deviation_between_stacks_ev": 0.342, "with_the_glass_edges_from": {"r2scan": {"electron_barrier_ev": 1.389, "hole_barrier_ev": 1.578}, "hse06": {"electron_barrier_ev": 1.794, "hole_barrier_ev": 2.275}, "dielectric_dependent_pbe0_at_rest": {"electron_barrier_ev": 2.172, "hole_barrier_ev": 2.75}}, "partly_crystallised_but_counted_with_the_rest": {"stacks": "0 of 16", "cells_of_the_glass": "0 of 6"}, "estimate_for_four_sheets": {"how": "No such stack was calculated. Four free sheets' edges are placed by the potentials at their outermost sheet's atoms, in the monolayer's line-up. They are from a 6×6 k-mesh, which can widen the gap by about 0.1 eV.", "electron_barrier_ev": 2.097, "hole_barrier_ev": 2.844, "channel_gap_ev": 1.539}, "definitions": "The barrier for holes is the channel's valence edge less the insulator's, and that for electrons is the insulator's conduction edge less the channel's. By our own rule, the glass's valence edge passes over one filled level for every 20 anions, which in oxides usually puts it 0.2 to 0.7 eV under the highest, and with nitrogen can put it further. Its conduction edge passes over up to as many empty levels that are spread over fewer than ten atoms.", "run_times": ["r²SCAN and HSE06 on the channel in our DFT code, 2 runs (3 to 12 atoms): 10 to 58 s each on 16 vCPUs (AMD EPYC).", "melt, quench and vibrations of the glass with PET-MAD, 6 runs (99 atoms): 1,576 to 2,757 s each on 4 vCPUs (AMD EPYC).", "r²SCAN relaxation of the glass in our DFT code, 6 runs (99 atoms): 158 to 299 s each on 16 vCPUs (AMD EPYC, Intel Xeon).", "levels of the glass in our DFT code, once with HSE06 and twice with dielectric-dependent PBE0, 6 runs (99 atoms): 419 to 753 s each on 16 vCPUs (AMD EPYC, Intel Xeon).", "melt and quench of the film with PET-MAD, 16 runs (132 atoms): 830 to 1,833 s each on 4 vCPUs (AMD EPYC, Intel Xeon).", "relaxation of the sheet on the film with PET-MAD and D3, 16 runs (168 atoms): 547 to 897 s each on 4 vCPUs (AMD EPYC).", "r²SCAN+rVV10 relaxation of the stack in our DFT code, 16 runs (168 atoms): 97 to 411 s each on 16 vCPUs (AMD EPYC, Intel Xeon)."]}